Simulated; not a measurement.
{"formula": "Pd3PtCu12", "space_group": "P4/mmm", "property": "optical response and colour of a metal", "method": {"name": "r²SCAN", "program": "dft", "known_error": "In our tests on 21 metals, its reflectance near 633 nm missed the measured one by 4 percentage points in the median, but by 19 to 28 in copper, TiN and AuAl₂, and in an earlier test by 38 in VN."}, "notes": ["The spectrum is that of independent particles, without local fields or spin–orbit coupling. The free electrons' damping isn't calculated, but taken as 0.1 eV. The transitions between bands are smeared by 0.1 eV, and their lifetimes, which would smooth peaks and dips, are left out.", "A reflectance is a flat surface's at normal incidence, and the colour is that of its mirror reflection in daylight. They and ε are means over polarisations. The film is free-standing and has that mean ε, and the sunlight is AM1.5G. The sphere is far smaller than the wavelength, and a value for a range is a mean over photon energy.", "r²SCAN puts the filled d bands of Cu too high, so any transitions from them begin too low, in a true metal by some tenths of an eV.", "The lowest plasmon is taken as the first energy at which ε₁ rises through zero with an ε₂ under 2, or under 5 if that zero is sharp."], "structure": {"cell": {"a": 3.678, "c": 14.682}, "sites": [["Pd", "1a", 0, 0, 0], ["Pd", "2g", 0, 0, 0.2496], ["Pt", "1b", 0, 0, 0.5], ["Cu", "1c", 0.5, 0.5, 0], ["Cu", "1d", 0.5, 0.5, 0.5], ["Cu", "2h", 0.5, 0.5, 0.2495], ["Cu", "4i", 0, 0.5, 0.1248], ["Cu", "4i", 0, 0.5, 0.3746]], "relaxed_in": "r²SCAN", "starting_structure": "a calculated one from the Alexandria database"}, "values": {"unscreened_plasma_energy_of_free_electrons_eV": 6.78, "polarisation_of_plasmon_and_onset": "none, as they are those of the mean ε", "lowest_plasmon_eV": null, "interband_onset_eV": null, "reflectance_percent": {"450 nm": 55, "550 nm": 62, "633 nm": 67, "650 nm": 67}, "permittivity_at_633_nm": {"ε1": -11, "ε2": 17}, "interband_ε2": {"0.5 eV": 11, "0.75 eV": 9.7, "1 eV": 18, "1.25 eV": 26, "1.5 eV": 24, "2 eV": 16, "3 eV": 10, "5 eV": 5.2}, "plasmonic_quality_−ε1/ε2_at_633_nm": 0.65, "colour_CIELAB": {"L*": 83, "a*": 1, "b*": 7, "C*": 7}, "sunlight_absorbed_by_an_opaque_piece_percent": 32, "daylight_through_a_10_nm_film_percent": 28, "width_of_hyperbolic_range_eV": 0.0, "absorption_of_a_small_sphere_in_water_um2_per_um3": {"400 to 700 nm": 20, "700 to 1350 nm": 4.8}, "mean_interband_ε2_from_800_to_2500_nm": 18}, "ground_state": {"method": "r²SCAN", "program": "dft", "energy_above_hull_meV_per_atom": 3, "magnetic_order": "none"}, "notes_on_the_results": {"notes": ["The mean ε₁ first rises through zero at 7.70 eV, but with an ε₂ of 2.9 that is too damped to count as a plasmon. With such a loss a zero counts only if its width is under a fifth of its energy, and this one's width is 7.64 eV. The mean ε has no plasmon up to 24 eV.", "Up to 8 eV, the mean ε₂ of the transitions between bands has a local peak of 25 at 1.3 eV. It is already over 1 at 0.3 eV, the lowest energy that is looked at, so no onset is given.", "The absorption of a small sphere of it in water has no strong, clear peak between 0.5 and 5 eV, but rises to 77 μm² per μm³ by 5 eV. The sphere's plasmon needs ε₁ near −3.5 and a small ε₂."]}, "run_times": {"this_property": ["r²SCAN single point with independent-particle optics (16 atoms, 288 k-points, 236 bands, k·p interpolation between the k-points): 8.9 min on 4 vCPUs (Intel Xeon)."]}}